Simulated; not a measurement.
{"formula": "W3MoSe8", "space_group": "P-6m2", "property": "effective masses", "method": {"name": "r²SCAN+rVV10 without spin–orbit coupling or phonons, as the bare bands' conductivity masses, averaged over each edge's carriers at 300 K", "program": "The DFT code and BoltzTraP2 26.3.1", "known_error": "In our tests against HSE06 with spin–orbit coupling, r²SCAN's mean masses were 8% off for the electrons of 12 semiconductors and 13% off for the holes of nine, which were mostly too light."}, "notes": ["A carrier's mass is the harmonic mean over directions.", "The distance to the next band is the least at one k-point, among the states within 0.1 eV of the edge.", "A density-of-states mass gives the effective density of states at 300 K, and can lie under the conductivity mass where a band isn't parabolic.", "Spin–orbit coupling on its heavy atoms can change the masses markedly.", "Coordinates of k are in the reciprocal axes of the conventional cell."], "caution": "The crystal's structure or ground state is in some doubt; see the notes after the results.", "structure": {"cell": {"a": 3.301, "c": 26.271}, "sites": [["W", "1a", 0, 0, 0], ["W", "2h", "1/3", "2/3", 0.2502], ["Mo", "1b", 0, 0, 0.5], ["Se", "2g", 0, 0, 0.1869], ["Se", "2g", 0, 0, 0.3136], ["Se", "2h", "1/3", "2/3", 0.0634], ["Se", "2h", "1/3", "2/3", 0.4369]], "relaxed_in": "r²SCAN+rVV10", "starting_structure": "an ordered model of a disordered alloy, made by putting other elements into a structure from the Materials Project or the Crystallography Open Database and relaxing it with the learned potential PET-OMat"}, "values": {"electron_mass_mₑ": 0.74, "electron_masses_by_direction_mₑ": {"in the ab plane": 0.61, "along c": 1.3}, "electron_density_of_states_mass_mₑ": 2.3, "effective_density_of_conduction_states_at_300_K_per_cm3": 8.6e+19, "conduction_bottom_at": "near k = (0.18, 0.18, 0)", "distance_to_the_next_conduction_band_eV": 0.14, "hole_mass_mₑ": 1.1, "hole_masses_by_direction_mₑ": {"in the ab plane": 0.8, "along c": 3.0}, "hole_density_of_states_mass_mₑ": 0.92, "effective_density_of_valence_states_at_300_K_per_cm3": 2.2e+19, "valence_top_at": "Γ", "distance_to_the_next_valence_band_eV": 0.06}, "ground_state": {"method": "r²SCAN+rVV10", "program": "dft", "energy_above_hull_meV_per_atom": 1, "magnetic_order": "none"}, "notes_on_the_results": {"notes": ["The remaining notes are on the crystal's structure and ground state.", "At its size, the gap in r²SCAN+rVV10 is typically 20 to 40% too narrow, by our tests, and can be under half the real one."]}, "run_times": {"this_property": ["r²SCAN+rVV10 single point with band energies (12 atoms, 49 k-points, bands at 40 k-points): 26 s on 4 vCPUs (AMD EPYC).", "r²SCAN+rVV10 single point with band energies, 4 runs (12 atoms, 49 k-points): from 15 s (bands at 116 k-points) to 53 s (bands at 320 k-points) on 16 vCPUs (AMD EPYC), summing to 1.9 min.", "BoltzTraP2, band interpolation and Boltzmann transport (12 atoms, 7 bands, 248 irreducible k-points): 7 s on 4 vCPUs (AMD EPYC).", "Together these used 32 vCPU-minutes."]}}